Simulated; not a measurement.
{"step": "Al(C2H5)2Cl* → Al(C2H5)2* + Cl*", "face": "γ-TiAl(110)", "about": "Part of a network of reactions for the thermal atomic layer deposition of TiAl on itself. The slab was cut from the crystal at rev-vdW-DF2's lattice (a = 2.808, c = 4.064 Å), and is 8.4 Å thick, with its lowest 57% of atoms held and Al outermost. Its indices are those of the usual four-atom cell, whose a is √2 times that one. In rev-vdW-DF2 it had the lowest surface energy, by only 1 to 3%, of 8 endings of 5 low-index faces that aren't polar, each in its smallest cell, at chemical potentials midway between those of the film's equilibria with its two neighbouring solids. In rev-vdW-DF2's tests of this slab with Cl, CO and an adatom, a finer k-mesh than the energies' moved an energy of adsorption by up to 0.02 eV (1.3%), a wider cell (where the site was the same) by 0.02 eV (1.4%), and more held layers by 0.09 eV (6.0%), where the percentages are of those energies' mean size. The film is taken to be this form of the crystal, though it may grow in another, or be amorphous. The clean slab has no moment in rev-vdW-DF2, but r²SCAN+rVV10 has a magnetic state that is 5 meV an atom lower, which isn't used.", "method": "Plane-wave PAW DFT in our DFT code. rev-vdW-DF2 made the structures and vibrations, from starts that learned potentials proposed, and r²SCAN+rVV10, optB88-vdW and RPBE are single points on those structures. optB88-vdW is close kin to rev-vdW-DF2, so their agreement shows little, and RPBE has no dispersion, so it binds large fragments too weakly. A star marks what is adsorbed. Each fragment is alone in its cell on a clean face, where a film that grows is crowded and rough. Energies are electronic, with no zero-point energy unless they say so. The slab is Al48Ti36, with its lowest 48 atoms held, in a cell of 1.37 nm² by 27.5 Å, with a dipole correction. Its k-mesh is 2×2 shifted for structures and 3×3 for energies, which are extrapolated from a Gaussian smearing of 0.2 eV. Each energy had a search for lower electronic states. rev-vdW-DF2's also tested for a magnet, and the other methods have spin only where it found one. Wavenumbers are with the slab held still, so by the reduced mass the stretch of a bond to one of its atoms is too low, by up to about half where that atom is much the lighter. Reactants and products are each at their lowest found, and apart, from runs that aren't among those timed here. Free molecules and solids were relaxed in rev-vdW-DF2 too, in cells and meshes of their own, and each method has one cutoff for them and the slab. Atoms count as bonded within 1.22 times the sum of their covalent radii plus 0.1 Å, and hollows of different stacking aren't told apart.", "search": "The learned potential PET-MAD began 18 scans and 40 guesses with the bonds half made, and refined the lowest, which it also tried at 24 other places. Another learned potential climbed from 32 copies of the lowest tops. DFT tried 4 of the lowest paths, and a lower one may exist. Moves between sites and conformers are taken to be faster than the step. One calculator jumped between all these structures, which is the likely cause of any warning on its trajectory's energy.", "known_errors": ["Against 15 barriers of small molecules on Ru, Rh, Ir and NiAl, derived from measurements (three are those of functionals that match molecular beams, one of them RPBE), the mean absolute error was 0.41 eV (46% of the mean size) in rev-vdW-DF2, 0.50 (55%) in r²SCAN+rVV10, 0.35 (39%) in optB88-vdW and 0.16 (18%) in RPBE. On average rev-vdW-DF2 put the 7 from the gas 0.56 eV (77%) too low, the 5 splittings on the surface 0.29 eV (31%) too low and the 3 recombinations 0.28 eV (22%) too high. In rev-vdW-DF2, 29 differences between them of over 0.2 eV (0.87 on average) were 58% off, and 86% had the right sign. So rev-vdW-DF2 missed our pass mark (0.2 eV and 25%, with differences under 50% off and 85% right in sign). RPBE met it. Trends between faces are barely tested. No measured case had a halogen, a precursor or a large ligand, or was on Mo or a silicide.", "In all 26 whole reactions that were checked against tabulated enthalpies (of metal halides, carbonyls and RuO₄), all four methods put the way from the gaseous precursor to the film too far uphill, by a mean 1.6 to 1.9 eV a molecule (47% to 57% of the mean size). Their spread doesn't show this error, and how it's shared among the steps is unknown.", "A random 162 steps were searched again on PET-MAD alone, about three times as hard and from another seed. In rev-vdW-DF2 its top was over 0.1 eV lower (about 14% of a typical barrier) in 24, and that much higher in 11. Only 10 of the lower ones were converged saddles that lead to the products, and those were at most 0.5 eV lower.", "As a test of the program alone, VASP made r²SCAN+rVV10 single points on the same structures for 1099 steps of smaller fragments without spin. Its barriers differed from our DFT code's by a mean 0.004 eV (0.6% of their mean size), and by at most 0.03."], "outcome": "The top is a saddle that was converged on DFT's forces, with a negative curvature along its mode. DFT relaxations from its two sides gave the structures before and after it. Those could stop at 0.05 eV/Å, so either may be a shelf and no true minimum.", "top_above_the_reactants_eV": {"rev-vdW-DF2": 0.22, "r²SCAN+rVV10": 0.26, "optB88-vdW": 0.23, "RPBE": 0.24, "range": "0.04 eV, 17% of their mean size (0.04 eV without RPBE)"}, "top_above_the_free_molecule_eV": {"rev-vdW-DF2": -1.28, "r²SCAN+rVV10": -1.41, "optB88-vdW": -1.26, "RPBE": -0.21, "range": "1.20 eV, 115% of their mean size (0.15 eV without RPBE)", "signs": "agree"}, "rates": {"about": "By transition-state theory, at kT/h over the highest in free energy of the top and the two sides, with no tunnelling, diffusion or count of equivalent paths. Where two fragments meet, a constant is per site, and is to be multiplied by both coverages. The adsorbate's atoms vibrate harmonically on a rigid slab, with imaginary modes and those under 50 cm⁻¹ raised to that, which understates the entropy of what is loosely bound.", "°C": [200, 300, 400], "forward": {"rev-vdW-DF2_zero_point_change_to_the_top_eV": -0.01, "rev-vdW-DF2_prefactor_over_the_top_at_300_°C_per_s": "3.2e+12", "log10_rate_constant_per_s": {"rev-vdW-DF2": [10.3, 10.7, 10.9], "r²SCAN+rVV10": [9.8, 10.3, 10.7], "optB88-vdW": [10.1, 10.6, 10.9], "RPBE": [10.1, 10.5, 10.8], "range": [0.5, 0.4, 0.2], "range_without_RPBE": [0.5, 0.4, 0.2]}}, "from_the_gas": {"about": "Of an ideal gas that is trapped at every collision, and then either leaves or takes this step, on 15 sites a nm².", "collisions_per_site_and_s_at_10_Pa": [7400.0, 6700.0, 6200.0], "log10_chance_per_collision": {"rev-vdW-DF2": [0.0, 0.0, 0.0], "r²SCAN+rVV10": [0.0, 0.0, 0.0], "optB88-vdW": [0.0, 0.0, 0.0], "RPBE": [-3.8, -4.1, -4.2], "range": [3.8, 4.1, 4.2], "range_without_RPBE": [0.0, 0.0, 0.0]}}}, "in_rev-vdW-DF2": {"apart": {"Al(C2H5)2Cl*": "Al to 4 Al and 1 Ti; C to 1 Al; Cl to 1 Al", "Cl*": "Cl to 2 Al"}, "along_the_path": {"before": {"eV_against_the_top_on_the_structures_mesh": -0.21, "parting_Al1–Cl16_Å": 2.42, "bonded": "Al to 4 Al and 1 Ti; C to 1 Al; Cl to 1 Al"}, "top": {"eV_against_the_top_on_the_structures_mesh": 0.0, "parting_Al1–Cl16_Å": 3.17, "bonded": "Al to 4 Al and 1 Ti; C to 1 Al; Cl to 2 Al"}, "after": {"eV_against_the_top_on_the_structures_mesh": -0.02, "parting_Al1–Cl16_Å": 3.46, "bonded": "Al to 4 Al and 1 Ti; C to 1 Al; Cl to 2 Al"}}, "at_the_top": {"bonds_to_the_slab_Å": {"Al1–Al(s)": [2.59, 2.9, 2.91, 3.17], "Al1–Ti(s)": [2.68], "C9–Al(s)": [2.16], "Cl16–Al(s)": [2.34, 2.76]}, "own_bonds_Å": {"Al1–C2": 2.0, "C2–C5": 1.53, "Al1–C9": 2.29, "C9–C12": 1.53}, "bader_charge_e": -1.34, "bader_charges_e": {"Al1": 1.03, "C2": -0.65, "C5": 0.03, "C9": -0.84, "C12": 0.02, "Cl16": -0.84}, "work_function_eV": {"clean": 4.29, "with_it": 4.28}, "d_band_centre_of_the_bonded_atoms_when_clean_eV": 1.13, "largest_move_of_a_slab_atom_Å": 0.25, "wavenumbers_cm-1": "50i 55 59 70 74 102 126 137 145 180 201 212 218 233 243 327 374 490 558 584 866 899 927 935 976 996 1154 1163 1191 1212 1359 1361 1377 1381 1432 1441 1448 1456 2875 2885 2899 2916 2919 2934 2971 2983 2984 3005", "structure_Å": "Al1 0.00 0.00 1.40; C2 -0.69 0.92 3.03; H3 -1.76 1.12 2.79; H4 -0.21 1.92 3.04; C5 -0.60 0.27 4.41; H6 0.44 0.13 4.73; H7 -1.09 0.89 5.18; H8 -1.09 -0.71 4.43; C9 1.75 -1.14 2.35; H10 2.28 -2.11 2.29; H11 0.87 -1.43 2.98; C12 2.63 -0.12 3.07; H13 2.16 0.88 3.12; H14 2.87 -0.42 4.10; H15 3.58 0.02 2.53; Cl16 -2.13 -2.21 2.15; Ti(s) -0.21 0.24 -1.26; Al(s) 1.97 -1.18 0.20; Al(s) -2.34 -1.13 0.09; Al(s) 1.88 1.66 -0.04; Al(s) -2.29 1.66 -0.03; Al(s) -2.24 -3.97 0.03"}}, "notes": ["Al(C2H5)2* has no energy, as it relaxed to Al(C2H5)* + C2H5*.", "No barrier was sought between the gas and its adsorbed state."], "run_times": ["a search for a fragment's poses with the learned potential PET-MAD (100 atoms): 990 s on 16 vCPUs (Intel Xeon).", "a search for a step's saddles with the learned potential PET-MAD (100 atoms): 1,310 s on 16 vCPUs (AMD EPYC).", "rev-vdW-DF2 search for a saddle and its ends in our DFT code, with the learned potential PET-MAD choosing the steps, 2 runs (100 atoms): 206 to 982 s each on 16 vCPUs (AMD EPYC).", "rev-vdW-DF2 relaxation of a slab in our DFT code (84 atoms): 24 s on 16 vCPUs (AMD EPYC).", "rev-vdW-DF2 single point on a slab in our DFT code, with a search for lower electronic states, 3 runs (84 to 100 atoms): 22 to 368 s each on 16 vCPUs (AMD EPYC).", "r²SCAN+rVV10 single point on a slab in our DFT code, with a search for lower electronic states, 2 runs (84 to 100 atoms): 122 to 325 s each on 16 vCPUs (AMD EPYC, Intel Xeon).", "optB88-vdW single point on a slab in our DFT code, with a search for lower electronic states, 2 runs (84 to 100 atoms): 37 to 50 s each on 16 vCPUs (AMD EPYC).", "RPBE single point on a slab in our DFT code, with a search for lower electronic states, 2 runs (84 to 100 atoms): 27 to 39 s each on 16 vCPUs (AMD EPYC).", "searches for saddles and their ends with a learned potential, and not DFT (100 atoms): 17 s on one shared H100.", "rev-vdW-DF2 force constants of an adsorbate by finite differences in our DFT code, 3 runs (100 atoms): 525 to 877 s each on 16 vCPUs (AMD EPYC, Intel Xeon)."]}